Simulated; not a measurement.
{"formula": "C4H8AgN3S", "space_group": "P2_1/m", "property": "refractive index and optical absorption", "method": {"name": "r²SCAN+rVV10 by independent particles, moved to HSE06's gap, without excitons, local fields, phonons or spin–orbit coupling", "program": "dft", "known_error": "In our tests on 54 crystals with direct gaps over 1.2 eV, it missed the refractive index measured below the gap by 3% on average, while Abbe numbers were about a quarter too high, and absorption near the edge was often only half the measured."}, "notes": ["Local fields would lower the index and the absorption most for light polarised perpendicular to its layers. In our tests on four layered semiconductors, that index less the one within the layers was 0.2 to 0.6 too high, so a large birefringence may be half the real one, and a small one many times too small or of the wrong sign.", "Coordinates of k are in the reciprocal axes of the conventional cell.", "The remaining notes are on the crystal's structure and ground state.", "r²SCAN+rVV10 puts Cu's and Ag's filled d levels too high, so such a compound's gap is typically 0.6 to 1.1 eV too narrow, and can close."], "structure": {"cell": {"a": 6.942, "b": 14.713, "c": 7.06, "beta": 88.99}, "sites": [["Ag", "2e", 0.1018, 0.25, 0.4536], ["Ag", "2e", 0.379, 0.25, 0.128], ["C", "2e", 0.3017, 0.25, 0.6651], ["C", "2e", 0.8411, 0.25, 0.3166], ["C", "4f", 0.1932, 0.6082, 0.1703], ["C", "4f", 0.2574, 0.008, 0.6846], ["C", "4f", 0.4074, 0.0227, 0.226], ["N", "2e", 0.4157, 0.25, 0.7847], ["N", "2e", 0.6973, 0.25, 0.2338], ["N", "4f", 0.3755, 0.5666, 0.2168], ["N", "4f", 0.4189, 0.5513, 0.7227], ["H", "4f", 0.0966, 0.6118, 0.2944], ["H", "4f", 0.1221, 0.5702, 0.0591], ["H", "4f", 0.1346, 0.5345, 0.6495], ["H", "4f", 0.2229, 0.6767, 0.1205], ["H", "4f", 0.2189, 0.0487, 0.8093], ["H", "4f", 0.2888, 0.0537, 0.5658], ["H", "4f", 0.3956, 0.6192, 0.7254], ["H", "4f", 0.485, 0.6103, 0.2423], ["S", "4f", 0.2263, 0.0988, 0.1779]], "relaxed_in": "r²SCAN+rVV10", "starting_structure": "a measured one from the Crystallography Open Database"}, "values": {"refractive_index_at_long_wavelengths": 1.79, "electronic_permittivity": 3.19, "refractive_index_at_589_nm": 1.83, "refractive_index_at_589_nm_by_polarisation": {"at 25° from c": 1.7, "along b": 1.87, "at 24° from a": 1.91}, "birefringence_at_long_wavelengths": 0.199, "birefringence_at_589_nm": 0.212, "abbe_number": 26, "onset_of_direct_absorption_at_1_per_μm_eV": 4.77, "onset_above_band_gap_eV": 0.04, "onset_of_direct_absorption_at_10_per_μm_eV": 4.81, "direct_absorption_at_589_nm_per_μm": 0, "efficiency_of_an_ideal_solar_cell_0.5_μm_thick_by_direct_absorption_percent": 0.0}, "ground_state": {"method": "r²SCAN+rVV10", "program": "dft", "energy_above_hull_meV_per_atom": 180, "magnetic_order": "none"}, "notes_on_the_results": {"notes": ["Every transition is moved up by 0.92 eV, which makes the least direct gap 4.77 eV, as in HSE06. The band gap in HSE06 is 4.74 eV, and without phonons nothing is absorbed between the two.", "The transition across r²SCAN+rVV10's least direct gap, at the zone-boundary point k = (0, 0, 0.5), is forbidden or nearly so: its Kane energy 2|p|²/m is under 0.01 eV. The first transition at that point whose mean Kane energy is 1 eV or more lies 0.07 eV higher. But absorption is strong just above that gap, so the transition across the least direct gap doesn't describe the edge.", "The polarisations' onsets lie close together: their spread, from where one reaches 1 per μm to where all do, is 0.02 eV.", "Up to 12 eV, the mean ε₂, smoothed by 0.1 eV, has 5 peaks, of which the lowest in energy and the most prominent are 3.2 at 5.1 eV, 2.6 at 6.2 eV, 2.3 at 8.4 eV and 2.6 at 9.7 eV.", "The onsets share the error of HSE06's gap. In our tests on crystals other than halides to which it gave 4 to 6 eV, HSE06 missed 14 measured band gaps by 0.4 eV on average, nearly always too narrow, and 28 edges of absorption by as much, either way.", "The remaining notes are on the crystal's structure and ground state.", "Its volume ends 7% smaller than in the measured structure from which it began. The calculation leaves out thermal and zero-point expansion."]}, "run_times": {"this_property": ["HSE06 single point with band energies (68 atoms, 8 k-points, bands at 6 k-points): 29 s on 32 vCPUs (AMD EPYC).", "r²SCAN+rVV10 single point with independent-particle optics (68 atoms, 24 k-points, 298 bands, k·p interpolation between the k-points): 62 s on 16 vCPUs (AMD EPYC).", "r²SCAN+rVV10 single point with independent-particle optics (68 atoms, 24 k-points, 1 k-point for the optics, 105 empty bands): 37 s on 16 vCPUs (AMD EPYC).", "Together these used 42 vCPU-minutes."]}}